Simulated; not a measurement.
{"formula": "La2Cu4Ga3Sn", "space_group": "P-4m2", "property": "Bader charges", "method": {"name": "r²SCAN, with Bader's analysis of the density", "program": "our DFT code", "known_error": "In our tests on over 100 crystals, our DFT code's and VASP's mean charges of an element differed by 0.01 e in the median, and by about 0.3 e at most, in perchlorates, where our DFT code's match a calculation with all the electrons."}, "notes": ["Sites are numbered by element in the order of the structure's list, and are given only where an element's atoms differ by 0.05 e or more.", "A Bader charge is not an oxidation state: in a salt it's usually smaller, and in an alloy it also counts how the atoms share the space.", "Our own script averages the atoms' charges, and gives any maximum of the density on a bond between two like atoms of a non-metal or metalloid to those atoms.", "Electrons between the atoms, as in an electride, count as an atom's unless the density has a maximum there.", "The values leave out spin–orbit coupling."], "values": {"mean_charges_e": {"La": 1.53, "Cu": -0.51, "Ga": -0.27, "Sn": -0.2}, "charges_of_unlike_sites_e": {"Cu1": -0.46, "Cu2": -0.45, "Cu3": -0.57, "Ga1": -0.18, "Ga2": -0.32}, "mean_basin_volumes_Å3": {"La": 22.2, "Cu": 16.8, "Ga": 18.6, "Sn": 23.3}}, "structure": {"cell": {"a": 4.306, "c": 10.277}, "sites": [["La", "2g", 0, 0.5, 0.2364], ["Cu", "1a", 0, 0, 0], ["Cu", "1b", 0.5, 0.5, 0], ["Cu", "2g", 0, 0.5, 0.6424], ["Ga", "1c", 0.5, 0.5, 0.5], ["Ga", "2g", 0, 0.5, 0.8808], ["Sn", "1d", 0, 0, 0.5]], "relaxed_in": "r²SCAN", "starting_structure": "a calculated one from the Alexandria database"}, "ground_state": {"method": "r²SCAN", "program": "our DFT code", "energy_above_hull_meV_per_atom": 33, "magnetic_order": "none"}, "run_times": {"this_property": ["Our DFT code, r²SCAN single point with Bader charges (10 atoms, 486 k-points): 57 s on 4 vCPUs (AMD EPYC)."]}}